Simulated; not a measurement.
{"formula": "Ta2VTe2Se4", "space_group": "P3m1", "property": "band gap", "method": {"name": "HSE06, without phonons or spin–orbit coupling", "program": "dft", "known_error": "In our tests HSE06 left no gap in two magnets that are measured to have one of about 1 eV or more."}, "notes": ["The calculation keeps the crystal's symmetry, so it could miss a gap that needs orbitals or charges to order, or atoms to pair.", "Spin–orbit coupling, which is left out, can open a gap in a partly filled 4d or 5d shell.", "The remaining notes are on the crystal's structure and ground state.", "Without a U, r²SCAN+rVV10 can turn an insulating sulfide or selenide with moments into a metal, as r²SCAN did GaV₄S₈ in our tests, though most such metals had no gap in HSE06 either.", "r²SCAN+rVV10 can give a metal moments that are too large, or that the real one lacks, and can choose the wrong order."], "caution": "The crystal's structure or ground state is in some doubt; see the notes after the results.", "values": {"band_gap_eV": 0.0}, "structure": {"cell": {"a": 3.493, "c": 20.625}, "sites": [["Ta", "1a", 0, 0, 0], ["Ta", "1b", "1/3", "2/3", 0.3143], ["V", "1a", 0, 0, 0.6427], ["Te", "1b", "1/3", "2/3", 0.557], ["Te", "1b", "1/3", "2/3", 0.7285], ["Se", "1a", 0, 0, 0.2342], ["Se", "1a", 0, 0, 0.3945], ["Se", "1b", "1/3", "2/3", 0.0801], ["Se", "1b", "1/3", "2/3", 0.9197]], "relaxed_in": "r²SCAN+rVV10", "starting_structure": "a calculated one from the Alexandria database"}, "ground_state": {"method": "r²SCAN+rVV10", "program": "dft", "energy_above_hull_meV_per_atom": 73, "band_gap_eV": 0.0, "band_gap_with_spin_orbit_eV": 0.0, "magnetic_order": "ferromagnetic", "kind_of_order_is_decided_in_this_method": false}, "notes_on_the_results": {"notes": ["Neither spin has a gap at the Fermi level in HSE06.", "The remaining notes are on the crystal's structure and ground state.", "The magnetic order is undecided, since the lowest states are too close to rank with confidence."]}, "run_times": {"this_property": ["HSE06 single point with band energies (9 atoms, 144 k-points, bands at 4 k-points, spin-polarised): 4.0 min on 16 vCPUs (AMD EPYC).", "HSE06 single point with band energies (9 atoms, 144 k-points, bands at 4 k-points, spin-polarised): 2.1 min on 32 vCPUs (AMD EPYC).", "PBEsol+U single point, 4 runs (9 atoms, 25 k-points, spin-polarised): 24 s to 2.5 min each on 4 vCPUs (AMD EPYC), summing to 3.8 min.", "PBEsol+U search for the lowest filling of the orbitals (9 atoms, 25 k-points, spin-polarised, light settings): 4.0 min on 4 vCPUs (AMD EPYC).", "PBEsol+U single point, 3 runs (9 atoms, 25 k-points, spin-polarised): 9 to 16 s each on 4 vCPUs (AMD EPYC), summing to 38 s.", "Together these used 2.8 vCPU-hours."]}}